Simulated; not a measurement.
{"formula": "BaMnF5", "space_group": "P2_12_12_1", "property": "Bader charges", "method": {"name": "r²SCAN+U (U = 1.7 eV on Mn), with Bader's analysis of the density", "program": "our DFT code", "known_error": "In our tests on over 100 crystals, our DFT code's and VASP's mean charges of an element differed by 0.01 e in the median, and by about 0.3 e at most, in perchlorates, where our DFT code's match a calculation with all the electrons."}, "notes": ["Sites are numbered by element in the order of the structure's list, and are given only where an element's atoms differ by 0.05 e or more.", "A Bader charge is not an oxidation state: in a salt it's usually smaller, and in an alloy it also counts how the atoms share the space.", "Our own script averages the atoms' charges, and gives any maximum of the density on a bond between two like atoms of a non-metal or metalloid to those atoms.", "The remaining notes are on the crystal's structure and ground state.", "In our tests on five chlorides and bromides, the gap in r²SCAN with a U was up to 1.5 eV too narrow. We have tested no fluoride, whose gap may be several eV too narrow.", "r²SCAN+U can choose the wrong magnetic order, or give one to a crystal that really has none."], "caution": "The crystal's structure or ground state is in some doubt; see the notes after the results.", "values": {"mean_charges_e": {"Ba": 1.76, "Mn": 2.03, "F": -0.76}, "charges_of_unlike_sites_e": {"F1": -0.72, "F2": -0.75, "F3": -0.74, "F4": -0.82, "F5": -0.75}, "mean_basin_volumes_Å3": {"Ba": 23.2, "Mn": 7.5, "F": 13.8}}, "structure": {"cell": {"a": 4.832, "b": 5.823, "c": 14.147}, "sites": [["Ba", "4a", 0.2357, 0.13, 0.1617], ["Mn", "4a", 0.157, 0.1138, 0.4159], ["F", "4a", -0.0011, 0.8858, 0.4874], ["F", "4a", 0.0526, 0.8757, 0.0029], ["F", "4a", 0.1463, 0.615, 0.165], ["F", "4a", 0.1945, 0.1296, 0.8226], ["F", "4a", 0.2046, 0.6466, 0.8416]], "relaxed_in": "r²SCAN+U (U = 1.7 eV on Mn)", "starting_structure": "a measured one from the Crystallography Open Database"}, "ground_state": {"method": "r²SCAN+U", "program": "our DFT code", "energy_above_hull_meV_per_atom": 0, "magnetic_order": "ferromagnetic", "kind_of_order_is_decided_in_this_method": false}, "notes_on_the_results": {"notes": ["The remaining notes are on the crystal's structure and ground state.", "The magnetic order is undecided, since the lowest states are too close to rank with confidence.", "The gap depends on the order: in r²SCAN+U and on the same k-points, another state, with opposed spins and no net moment, has a gap that is 0.11 eV wider."]}, "run_times": {"this_property": ["Our DFT code, r²SCAN+U single point with Bader charges (28 atoms, 192 k-points, spin-polarised): 1.8 min on 16 vCPUs (AMD EPYC)."]}}